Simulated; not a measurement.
{"formula": "CaTe2", "space_group": "Pa-3", "property": "point defect", "of": {"defect": "Br on Te's site"}, "method": {"name": "HSE06 supercell at one k-point, with the atoms held where r²SCAN+rVV10 left them after a search in PBEsol, and corrected for its size", "program": "VASP 6.6.1, with our DFT code for the band gap and the permittivities, and pydefect 0.10.1 for the correction"}, "notes": ["Charges from +1 to −1 were calculated, in a supercell of 48 atoms whose images lie 13.0 Å apart. There, at one mean-value k-point, away from Γ, VASP relaxed twelve defect structures with PBEsol, and then, with r²SCAN+rVV10, the best at each charge that the defect held. A relaxation stops, often at its first step in the second functional, once it is predicted to gain under 4 meV more in the first or 8 meV in the second, and that gain is counted. One that runs out of steps may have up to 50 meV left. The size correction (after Kumagai and Oba) uses a static permittivity of 8.9.", "Only the nearest neighbours are listed, so longer bonds may be left out.", "The remaining notes are on the crystal's structure and ground state.", "The gap in r²SCAN+rVV10 is typically 20 to 30% too narrow, by our tests.", "With spin–orbit coupling a gap in r²SCAN+rVV10 is usually too narrow, so it needn't be nearer the real one than the gap without."], "caution": "Some of these results are doubtful; see the notes after them.", "values": {"host_band_gap_eV": 2.59, "stable_charges": [1, 0, -1], "transition_levels": [{"charges": "+1/0", "above_valence_band_eV": 0.99, "below_conduction_band_eV": 1.6}, {"charges": "0/-1", "above_valence_band_eV": 1.26, "below_conduction_band_eV": 1.33}]}, "structure": {"cell": {"a": 7.522}, "sites": [["Ca", "4a", 0, 0, 0], ["Te", "8c", 0.3937, 0.3937, 0.3937]], "relaxed_in": "r²SCAN+rVV10", "starting_structure": "a guess, made by putting other elements into another crystal's structure, and relaxing or resizing it with learned potentials"}, "ground_state": {"method": "r²SCAN+rVV10", "program": "our DFT code", "energy_above_hull_meV_per_atom": 86, "magnetic_order": "none"}, "notes_on_the_results": {"notes": ["VASP then ran HSE06 on three of the defect's structures and on the perfect cell, with the atoms held. Those are the states that were stable in r²SCAN or might become so, and the hybrid hasn't tested any other charge. The valence-band top is the perfect cell's highest level, moved by r²SCAN's step from its k-point to the true top, and the gap of 2.6 eV is HSE06's by our DFT code. These values leave out spin–orbit coupling, which narrows the ground state's gap by 0.12 eV.", "As the Fermi level rises through the gap, the defect's charge goes from +1 to 0, then −1. (+1/0) lies 0.99 eV above the valence-band top and 1.60 eV below the conduction-band bottom. (0/−1) lies 1.26 eV above the valence-band top and 1.33 eV below the conduction-band bottom.", "Counting from the valence-band top, the study from r²SCAN+rVV10's energies, in the same gap, has (+1/0) at 0.79 eV; (0/−1) at 1.23 eV.", "At a charge of +1, it has 3 Ca at 2.96 to 2.98 Å and 1 Te at 3.43 Å, where Te had 1 Te at 2.77 Å and 3 Ca at 3.17 Å, and one Te atom has moved 0.9 Å towards the defect's site. At a charge of 0, with one unpaired electron and 75% of the atoms' spin on one Te, it has 3 Ca at 2.94 Å and 1 Te at 3.50 Å, where Te had 1 Te at 2.77 Å and 3 Ca at 3.17 Å, and lies 0.4 Å off the site. At a charge of −1, it has 3 Ca at 2.89 Å, where Te had 1 Te at 2.77 Å and 3 Ca at 3.17 Å (of which 1 Te is now 3.74 Å away), and lies 1.0 Å off the site.", "HSE06 often makes so wide a gap too narrow, by a few tenths of an eV or, in the widest, by over 2 eV, so levels may lie further from one edge or both than is given, and one just inside the true gap may be missed.", "The remaining notes are on the crystal's structure and ground state.", "Another structure of this formula, one built by analogy with a form of BaTe₂, in space group I4/mcm, lies 40 meV per atom below the crystal."], "on_the_method": {"known_error": "Twenty donors' levels were 0.13 eV from measured ones on average, but the eight deeper than 0.1 eV were 0.3 off and the worst 1.2."}}, "run_times": {"this_property": ["Our DFT code, r²SCAN single point, 2 runs (12 atoms): 3 s (3×3×3 k-mesh) and 4 s (5×5×5 k-mesh) on 4 vCPUs (AMD EPYC).", "Our DFT code, r²SCAN single point with band energies, 4 runs (12 atoms): from 5 s (3×3×3 k-mesh, bands at 17 k-points) to 7 s (54 k-points, bands at 4 k-points) on 4 vCPUs, summing to 25 s.", "Our DFT code, HSE06 single point with band energies (12 atoms, 3×3×3 k-mesh, bands at 3 k-points): 71 s on 16 vCPUs (Intel Xeon).", "Our DFT code, r²SCAN DFPT Γ-point phonons, permittivity and Born charges with their ground state (12 atoms, 32 k-points, further k-points of its own for the field's response): 58 s on 16 vCPUs (Intel Xeon).", "pydefect, finite-size charge corrections, 13 runs: 1 to 3 s each on 4 vCPUs (AMD EPYC), summing to 32 s.", "Its runs, timed or not, include those on the perfect crystal, and the semilocal search for the defect's structures."]}}